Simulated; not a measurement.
{"formula": "InTi4S8", "space_group": "F-43m", "property": "orbital make-up of the electronic states", "method": {"name": "r²SCAN, with Löwdin's projections of the states", "program": "our DFT code", "known_error": "In our tests on 61 crystals, our DFT code and VASP agreed within 0.05 eV on a centre and 1 point on a share nine times in ten, but another choice of orbitals often changes a share by 10 to 60% of itself, and typically moves a centre by 0.1 eV, or by 0.3 for an early metal's d and 0.7 for a metal's p."}, "notes": ["Our DFT code projects the states on free atoms' orbitals, made orthogonal by Löwdin's method, and our own script averages over energy, so counts and shares are approximate.", "A shell's centre is the mean energy of the middle 80% of its filled states, over all its element's atoms, and its marks are the means around their 10% and 90% points. Its count includes its share of the bonds, so a formally empty shell has one too.", "Energies are from the Fermi level, and states are counted down to −17 eV. A shell may have gaps between its marks, so its centre is a mean and needn't be a level. Weight in a distant band can pull a mark far out, and the centre too.", "Densities of states are of both spins, and are converged to about 5%, except beside narrow peaks and in dips. Those at the Fermi level are averaged over about 0.1 eV, so beside a steep edge they take in its tail.", "The rest of the states lies in shells that aren't named, such as most elements' outer s, or in no orbital, as between the atoms. Most metals' empty p shells aren't projected on, so their neighbours' counts and shares take in part of that weight.", "These states are calculated without spin–orbit coupling, which would split In 5p.", "The remaining notes are on the crystal's structure and ground state.", "r²SCAN can give a metal moments that are too large, or that the real one lacks, and can choose the wrong order."], "caution": "The crystal's structure or ground state is in some doubt; see the notes after the results.", "structure": {"cell": {"a": 10.185}, "sites": [["In", "4a", 0, 0, 0], ["Ti", "16e", 0.3887, 0.3887, 0.3887], ["S", "16e", 0.1387, 0.1387, 0.1387], ["S", "16e", 0.6223, 0.6223, 0.6223]], "relaxed_in": "r²SCAN", "starting_structure": "a calculated one, made by putting other elements into a structure from the Materials Project or the Crystallography Open Database and relaxing it with the learned potential PET-OMat"}, "values": {"filled_shells": {"In 5s": {"electrons_per_atom": 1.0, "centre_eV": -7.73, "lower_mark_eV": -14.1, "upper_mark_eV": -3.6}, "In 5p": {"electrons_per_atom": 1.5, "centre_eV": null, "lower_mark_eV": null, "upper_mark_eV": -2.6}, "Ti 3d": {"electrons_per_atom": 2.7, "centre_eV": -3.06, "lower_mark_eV": null, "upper_mark_eV": -0.2}, "S 3p": {"electrons_per_atom": 4.6, "centre_eV": -3.67, "lower_mark_eV": -5.5, "upper_mark_eV": -2.1}}, "states_at_the_fermi_level_per_eV_per_atom": 0.13, "mean_states_per_eV_per_atom_in_ranges_from_the_fermi_level": {"−1.5 to 0 eV": 0.16, "−0.3 to 0 eV": 0.52, "0 to 0.3 eV": 0.55, "0 to 1.5 eV": 0.7}, "shares_at_the_fermi_level_percent": {"Ti 3d": 83, "S 3p": 12, "In 5p": 1, "In 5s": 1, "the rest": 4}, "states_at_the_fermi_level_per_eV_per_atom_of_its_element": {"In 5s": 0.012, "In 5p": 0.018, "Ti 3d": 0.35, "S 3p": 0.025}}, "ground_state": {"method": "r²SCAN", "program": "our DFT code", "energy_above_hull_meV_per_atom": 2, "magnetic_order": "antiferromagnetic"}, "notes_on_the_results": {"notes": ["Part of In 5p lies far down, among the s bands, which pull its lower mark down to −13.8 eV, and can pull its centre too, which comes out at −7.39 eV, so neither is given as a value.", "Part of Ti 3d lies far down, among the s bands, which pull its lower mark down to −7.7 eV, so that isn't given as a value.", "Within 1.5 eV of the Fermi level the density of states, per eV and atom and averaged over about 0.1 eV, is highest (1.75) at +1.15 eV. It stays above half of that from +0.98 to +1.28 eV. Unaveraged, it is under 0.002, as in a gap or a very light band, from about −1.38 to −0.73 eV.", "The remaining notes are on the crystal's structure and ground state.", "The ground state's bands, in r²SCAN, touch or overlap only slightly, and that functional can close a real gap."]}, "run_times": {"this_property": ["Our DFT code, r²SCAN single point with density of states (26 atoms, 100 k-points, 567-point k-mesh for the density of states, spin-polarised): 3.2 min on 16 vCPUs (AMD EPYC)."]}}